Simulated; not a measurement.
{"formula": "RhIr2Zn", "space_group": "C2/m", "property": "Mössbauer parameters", "of": {"nucleus": "193Ir"}, "method": {"name": "r²SCAN", "program": "dft", "known_error": "These runs use's own PAW data, which differ from the ground state's."}, "notes": ["Spin–orbit coupling is left out, which can move the gradients at and beside Ir. In our tests it moved some heavy elements' by next to nothing, and Bi's in Bi₂Se₃ by over half."], "structure": {"cell": {"a": 8.914, "b": 2.723, "c": 4.653, "beta": 100.19}, "sites": [["Rh", "2a", 0, 0, 0], ["Ir", "4i", 0.2519, 0, 0.7516], ["Zn", "2d", 0, 0.5, 0.5]], "relaxed_in": "r²SCAN", "starting_structure": "a calculated one from the Alexandria database"}, "values": {"sites": {"Ir": {"isomer_shift_mm_per_s": 0.19, "quadrupole_splitting_mm_per_s": 1.06, "Vzz_1e21_V_per_m2": 6.47, "asymmetry": 0.63, "Vzz_axis": "along a"}}}, "ground_state": {"method": "r²SCAN", "program": "dft", "energy_above_hull_meV_per_atom": 83, "magnetic_order": "none"}, "notes_on_the_results": {"notes": ["The parameters are for atoms at rest. Velocities are for the γ ray of 73 keV. The splitting has the sign of eQVzz, for the ground level's tabulated quadrupole moment Q of +751 mb (Stone, IAEA, INDC(NDS)-0833, 2021).", "By Löwdin's projections in the DFT code, Ir's d orbitals hold 8.00 electrons, and dxy + dx²−y² − (dxz + dyz)/2 − dz² is −0.19, with z along the axis of Vzz. These counts move charge from anions to cations, so they compare only between sites with like neighbours, and to about 0.03 electron. A positive imbalance makes Vzz more positive, but uneven p orbitals, which aren't counted, often outweigh it.", "The isomer shift is against Ir metal, from the density at the nucleus by a straight line that is fitted to the measured shifts of 7 sites. So few sites make the known error itself unsure, and five of them are complex ions, which we calculated in salts of our own choice."]}, "run_times": {"this_property": ["r²SCAN single point with electric field gradients (4 atoms, 19,000 k-points): 2.1 min on 16 vCPUs (Intel Xeon).", "r²SCAN single point with electric field gradients on a coarser k-mesh as a check (4 atoms, 7,290 k-points): 3.0 min on 4 vCPUs (Intel Xeon).", "r²SCAN single point (4 atoms, 3,960 k-points): 18 s on 16 vCPUs (AMD EPYC).", "Together these used 51 vCPU-minutes."]}}